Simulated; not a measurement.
{"series": "Loss of OH from MCl2(OH) as a radical, in the gas", "what_changes": "the central atom, M", "about": "These values are gathered from the members' own records, and the series may have further members that aren't given here. A pair of members is compared in the methods that have both. The methods disagree on it if two put it in opposite orders, each by more than any stated margin, and it's otherwise too close to tell if one is within that margin. Signs are counted likewise. A percentage is null where the mean size is within the margin. Agreement between methods doesn't show that they're right.", "quantities": [{"quantity": "the reaction's enthalpy at 298 K, in kJ/mol", "methods_and_checks": [{"for": ["ScCl2(OH)", "YCl2(OH)", "LaCl2(OH)"], "about": "Single points, in Gaussian bases, on PBE0-D3(BJ) structures, with shared vibrational and spin–orbit terms. CCSD(T) is in a triple-zeta basis, with MP2's correction to quadruple zeta. A member may never have been made. The check that follows covers only the members that are marked as within it. On 30 measured transition metals' bond enthalpies (nearly all to F, Cl or methyl, and none of them to Zr or Hf), ωB97M-V is off by a mean of 18 kJ/mol (4.8%), and passes the marks that were set beforehand."}, {"for": ["BCl2(OH)", "AlCl2(OH)", "GaCl2(OH)", "InCl2(OH)", "PCl2(OH)", "AsCl2(OH)", "SbCl2(OH)", "BiCl2(OH)"], "about": "Single points, in Gaussian bases, on PBE0-D3(BJ) structures, with shared vibrational and spin–orbit terms. CCSD(T) is in a triple-zeta basis, with MP2's correction to quadruple zeta. A member may never have been made. The check that follows covers only the members that are marked as within it. On 36 measured main-group bond enthalpies (nearly all to H, halogens or alkyls, and none of them to Ga or In), ωB97M-V is off by a mean of 10 kJ/mol (3.1%), and passes the marks that were set beforehand."}], "members": [{"member": "ScCl2(OH)", "ωB97M-V": 527.5, "PBE0-D3(BJ)": 519.4, "r²SCAN-D4": 527.2, "ωB97M(2)": 536.7, "CCSD(T)": 544.5}, {"member": "YCl2(OH)", "ωB97M-V": 545.9, "PBE0-D3(BJ)": 525.0, "r²SCAN-D4": 529.5, "ωB97M(2)": 537.0, "CCSD(T)": 542.1}, {"member": "LaCl2(OH)", "ωB97M-V": 548.2, "PBE0-D3(BJ)": 524.4, "r²SCAN-D4": 526.3, "ωB97M(2)": 538.2, "CCSD(T)": 533.9}, {"member": "BCl2(OH)", "ωB97M-V": 621.6, "PBE0-D3(BJ)": 598.6, "r²SCAN-D4": 589.4, "ωB97M(2)": 619.2, "CCSD(T)": 612.1}, {"member": "AlCl2(OH)", "ωB97M-V": 532.4, "PBE0-D3(BJ)": 504.8, "r²SCAN-D4": 509.7, "ωB97M(2)": 529.1, "CCSD(T)": 532.1}, {"member": "GaCl2(OH)", "ωB97M-V": 410.5, "PBE0-D3(BJ)": 398.7, "r²SCAN-D4": 400.2, "ωB97M(2)": 421.3, "CCSD(T)": 423.1}, {"member": "InCl2(OH)", "ωB97M-V": 342.8, "PBE0-D3(BJ)": 326.4, "r²SCAN-D4": 328.0, "ωB97M(2)": 348.8, "CCSD(T)": 344.1}, {"member": "PCl2(OH)", "ωB97M-V": 410.4, "PBE0-D3(BJ)": 391.3, "r²SCAN-D4": 389.0, "ωB97M(2)": 410.7, "CCSD(T)": 402.5}, {"member": "AsCl2(OH)", "ωB97M-V": 353.0, "PBE0-D3(BJ)": 344.6, "r²SCAN-D4": 345.4, "ωB97M(2)": 361.0, "CCSD(T)": 350.7}, {"member": "SbCl2(OH)", "ωB97M-V": 352.5, "PBE0-D3(BJ)": 344.0, "r²SCAN-D4": 347.7, "ωB97M(2)": 360.9, "CCSD(T)": 352.9}, {"member": "BiCl2(OH)", "ωB97M-V": 300.1, "PBE0-D3(BJ)": 295.5, "r²SCAN-D4": 300.9, "ωB97M(2)": 309.7, "CCSD(T)": 303.4}], "agreement": {"margin": 4.0, "all methods": {"on_each_member's_sign": {"agree": 11, "disagree": 0}, "on_each_pair's_order": {"agree": 48, "disagree": 2, "too_close_to_tell": 5}}, "PBE0-D3(BJ) against ωB97M-V": {"on_each_member's_sign": {"agree": 11, "disagree": 0}, "on_each_pair's_order": {"agree": 51, "disagree": 1, "too_close_to_tell": 3}, "mean_difference": -15.7, "mean_absolute_difference_as_percent_of_the_mean_size": 3.5, "mean_absolute_difference_in_changes_between_members_as_percent_of_their_mean_size": 7.3}, "r²SCAN-D4 against ωB97M-V": {"on_each_member's_sign": {"agree": 11, "disagree": 0}, "on_each_pair's_order": {"agree": 49, "disagree": 1, "too_close_to_tell": 5}, "mean_difference": -13.8, "mean_absolute_difference_as_percent_of_the_mean_size": 3.1, "mean_absolute_difference_in_changes_between_members_as_percent_of_their_mean_size": 9.7}, "ωB97M(2) against ωB97M-V": {"on_each_member's_sign": {"agree": 11, "disagree": 0}, "on_each_pair's_order": {"agree": 49, "disagree": 1, "too_close_to_tell": 5}, "mean_difference": 2.52, "mean_absolute_difference_as_percent_of_the_mean_size": 1.6, "mean_absolute_difference_in_changes_between_members_as_percent_of_their_mean_size": 7.0}, "CCSD(T) against ωB97M-V": {"on_each_member's_sign": {"agree": 11, "disagree": 0}, "on_each_pair's_order": {"agree": 48, "disagree": 2, "too_close_to_tell": 5}, "mean_difference": -0.318, "mean_absolute_difference_as_percent_of_the_mean_size": 1.5, "mean_absolute_difference_in_changes_between_members_as_percent_of_their_mean_size": 8.4}}}, {"quantity": "the length of the bond that breaks, in Å", "methods_and_checks": ["Relaxed in PBE0-D3(BJ), in the DFT code. On 33 measured gas-phase bond lengths, PBE0-D3(BJ) is off by a mean of 0.009 Å (0.5%), and passes the marks that were set beforehand."], "members": [{"member": "ScCl2(OH)", "PBE0-D3(BJ)": 1.825}, {"member": "YCl2(OH)", "PBE0-D3(BJ)": 1.974}, {"member": "LaCl2(OH)", "PBE0-D3(BJ)": 2.085}, {"member": "BCl2(OH)", "PBE0-D3(BJ)": 1.341}, {"member": "AlCl2(OH)", "PBE0-D3(BJ)": 1.676}, {"member": "GaCl2(OH)", "PBE0-D3(BJ)": 1.756}, {"member": "InCl2(OH)", "PBE0-D3(BJ)": 1.962}, {"member": "PCl2(OH)", "PBE0-D3(BJ)": 1.604}, {"member": "AsCl2(OH)", "PBE0-D3(BJ)": 1.752}, {"member": "SbCl2(OH)", "PBE0-D3(BJ)": 1.932}, {"member": "BiCl2(OH)", "PBE0-D3(BJ)": 2.033}]}]}